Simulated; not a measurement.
{"formula": "Rb2Ag2SnTe4", "space_group": "Fmm2", "property": "spin–orbit splittings at the band edges", "method": {"name": "r²SCAN with spin–orbit coupling", "program": "dft", "known_error": "In our tests on 11 semiconductors with no atom heavier than tellurium, r²SCAN's split-off energies were typically 5% under the measured ones (in Carrier and Wei, arXiv:cond-mat/0403409), while its gaps are usually too narrow, and its spin splittings have had only one test against measurement (Sakano et al., arXiv:1205.3005)."}, "notes": ["The bands, and so the gap, were made self-consistent with spin–orbit coupling, with no atom moved.", "Coordinates of k are in the reciprocal axes of the conventional cell.", "The remaining notes are on the crystal's structure and ground state.", "r²SCAN+rVV10 puts Cu's and Ag's filled d levels too high, so such a compound's gap is typically 0.6 to 1.1 eV too narrow, and can close."], "values": {"r²SCAN_gap_without_the_coupling_eV": 0.66, "r²SCAN_gap_with_the_coupling_eV": 0.68, "valence_top_at": "near k = (1, 0.98, 0)", "conduction_bottom_at": "near k = (1, 0.98, 0)", "valence_spin_splitting_meV": 13, "valence_spin_splitting_coefficient_α_eV_Å": 0.34, "conduction_spin_splitting_meV": 5, "conduction_spin_splitting_coefficient_α_eV_Å": 0.23}, "structure": {"cell": {"a": 12.515, "b": 12.537, "c": 7.62}, "sites": [["Rb", "8b", 0.25, 0.25, 0], ["Ag", "8d", 0.1137, 0, 0.092], ["Sn", "4a", 0, 0, 0.5175], ["Te", "8c", 0, 0.1695, 0.2788], ["Te", "8d", 0.1749, 0, 0.7414]], "relaxed_in": "r²SCAN+rVV10", "starting_structure": "a calculated one, made by putting other elements into a structure from the Materials Project or the Crystallography Open Database and relaxing it with the learned potential PET-OMat"}, "ground_state": {"method": "r²SCAN+rVV10", "program": "dft", "energy_above_hull_meV_per_atom": 0, "magnetic_order": "none"}, "notes_on_the_results": {"notes": ["Without the coupling, the valence edge at the zone-boundary point k = (1, 1, 0) has three levels within 572 meV. With it, the second pair of levels there lies 435 meV lower than the first, and the third 711 meV lower. The closest fit to one threefold level has a split-off energy of 328 meV. That doesn't count as a value, since levels so far apart may be unrelated, and fit by chance.", "Without the coupling, the conduction edge isn't a threefold level that lies clear of the other bands, so it gets no split-off energy.", "Spins at the valence edge: the band's two branches lie 13 meV apart. The edge lies 0.042 Å⁻¹ from the zone-boundary point k = (1, 1, 0), where time reversal makes them meet, and 2.4 meV higher than the band there. Near that point they part by 2αk, with a linear coefficient α of 0.34 eV Å along [1 0 0], 0.16 along [0 1 0], and next to nothing at right angles to both. The edge's offset is partly in a direction with less splitting, and parts the levels only as 0.020 Å⁻¹ would at the largest α. The spins circle round the point at right angles to k, in Rashba's pattern. Their component along any one axis makes up at most 81% of their squared length, with each direction of k weighted by its splitting squared. Rashba's pattern makes up 90% of the spins' squared length, with the same weights.", "Spins at the conduction edge: the band's two branches lie 4.8 meV apart. The edge lies 0.010 Å⁻¹ from the zone-boundary point k = (1, 1, 0), where time reversal makes them meet, and 1.2 meV lower than the band there. Near that point they part by 2αk, with a linear coefficient α of 0.23 eV Å along [0 1 0], 0.07 along [1 0 0], and next to nothing at right angles to both. The spins keep mostly to one axis, along [1 0 0]. Their component along it makes up 91% of their squared length, with each direction of k weighted by its splitting squared. Rashba's pattern makes up 79% of the spins' squared length, with the same weights."]}, "run_times": {"this_property": ["r²SCAN single point, 2 runs (9 atoms): 15 s (32 k-points) and 32 s (5×5×5 k-mesh) on 4 vCPUs (Intel Xeon).", "r²SCAN single point with band energies, 2 runs (9 atoms, 72 k-points): 27 s (bands at 4 k-points) and 65 s (bands at 72 k-points) on 4 vCPUs (Intel Xeon).", "r²SCAN+SOC single point with band energies (9 atoms, 45 k-points, with a search for the band edges over many further k-points): 29 s on 16 vCPUs (AMD EPYC).", "Together these used 17 vCPU-minutes."]}}